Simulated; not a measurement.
{"material": "amorphous Al₀.₇P₀.₃O₁.₈ on GaN", "family": "amorphous insulators on GaN and silicon carbide", "design": {"channel": "GaN", "host": "Al", "guest": "P", "share": 0.3, "nitrogen": 0}, "what": "one periodic stack of amorphous Al₀.₇P₀.₃O₁.₈ and GaN(0001), with two interfaces", "formula": "Al31Ga120H18N120O88P13", "method": "Quenched from the melt with the learned potential PET-MAD, and partly relaxed in r²SCAN with the channel's inner planes held. The barriers use this stack's line-up, HSE06 edges for the channel, and dielectric-dependent PBE0 edges for the vibrating glass. The channel is two mirrored halves, whose backs are capped with hydrogen and face each other across a gap.", "check_against_measurements": {"summary": "Barriers for holes were compared with 18 photoemission values from three groups, mostly of simple oxides on GaN. A change of insulator within one group's values was 0.63 eV off, against 1.03 eV for predicting no change, but among the metal oxides alone it was hardly better than predicting no change. Barriers for electrons failed the same check (1.6 eV off, no better than no change), and oxynitrides, the interface's own dipole and the other properties are unchecked.", "properties": {"barrier for holes": {"bar": "missed, with an error in a change of 0.63 eV, where 0.5 was allowed and predicting no change gives 1.03", "least_change_taken_as_resolved": "0.65 eV"}}, "failed": {"barrier for electrons": "an error in a change of 1.63 eV, against a bar of 0.50 and 1.60 for predicting no change"}}, "caveats": ["The hybrid's gaps of these glasses can miss those of real films by about 2 eV either way. Silica's is 9.9 eV against a measured 8.9 (Afanas'ev and Stesmans, 2000), and MgO's barriers on GaN are 2.3 eV for holes and 0.1 for electrons, against a measured 1.2 and 2.8 (Supardan and colleagues, 2019)."], "caution": "Some of these results are doubtful; see the notes after them.", "against_photoemission": "This very pair wasn't compared. In the check's Al₂O₃ on GaN, the insulator's conduction edge over the channel's valence edge is 0.13 eV above the median of 3 series of measurements (whose values span 0.8 eV), and the barrier for holes is within 0.1 eV of the median of 2 series of measurements (whose values span 0.8 eV). This design may miss by another amount.", "quench_ps": 13.8, "barriers_ev": {"electrons": 3.211, "holes": 2.226}, "r2scan_gap_at_one_k_point_ev": 2.279, "largest_force_left_ev_angstrom": 0.12, "structure_from_learned_potential": {"lattice_angstrom": [[9.567, 5.524, 0.0], [-9.567, 5.524, 0.0], [0.0, 0.0, 46.615]], "sites_fractional": [["Ga", 0.9916, 0.4954, 0.5993], ["Ga", 0.1688, 0.8365, 0.602], ["Ga", 0.9887, 0.9862, 0.601], ["Ga", 0.1625, 0.3301, 0.6012], ["Ga", 0.3316, 0.6658, 0.6035], ["Ga", 0.3355, 0.1687, 0.6016], ["Ga", 0.4909, 0.4949, 0.6032], ["Ga", 0.666, 0.8373, 0.604], ["Ga", 0.5005, 0.0008, 0.6002], ["Ga", 0.6618, 0.334, 0.5955], ["Ga", 0.8457, 0.6831, 0.6066], ["Ga", 0.83, 0.1653, 0.599], ["N", 0.1649, 0.6656, 0.59], ["N", 0.3339, 0.0002, 0.5879], ["N", 0.1614, 0.1598, 0.5899], ["N", 0.3282, 0.4998, 0.5886], ["N", 0.4975, 0.8309, 0.5887], ["N", 0.4929, 0.3341, 0.5858], ["N", 0.6645, 0.6654, 0.5921], ["N", 0.8291, 0.9985, 0.587], ["N", 0.6645, 0.1651, 0.5861], ["N", 0.8308, 0.5058, 0.5868], ["N", 0.0072, 0.8318, 0.5863], ["N", 0.9985, 0.3305, 0.5865], ["Ga", 0.1671, 0.6671, 0.5468], ["Ga", 0.333, 0.9999, 0.5461], ["Ga", 0.1657, 0.1652, 0.5468], ["Ga", 0.3331, 0.5004, 0.5466], ["Ga", 0.5001, 0.8324, 0.5466], ["Ga", 0.4981, 0.3337, 0.545], ["Ga", 0.6673, 0.6662, 0.5482], ["Ga", 0.8325, 0.9991, 0.5457], ["Ga", 0.6665, 0.1658, 0.5448], ["Ga", 0.834, 0.5027, 0.5458], ["Ga", 0.0004, 0.8319, 0.5457], ["Ga", 0.0001, 0.3329, 0.5453], ["N", 0.0, 0.5, 0.5325], ["N", 0.1667, 0.8333, 0.5325], ["N", 0.0, 0.0, 0.5325], ["N", 0.1667, 0.3333, 0.5325], ["N", 0.3333, 0.6667, 0.5325], ["N", 0.3333, 0.1667, 0.5325], ["N", 0.5, 0.5, 0.5325], ["N", 0.6667, 0.8333, 0.5325], ["N", 0.5, 0.0, 0.5325], ["N", 0.6667, 0.3333, 0.5325], ["N", 0.8333, 0.6667, 0.5325], ["N", 0.8333, 0.1667, 0.5325], ["Ga", 0.0, 0.5, 0.4905], ["Ga", 0.1667, 0.8333, 0.4905], ["Ga", 0.0, 0.0, 0.4905], ["Ga", 0.1667, 0.3333, 0.4905], ["Ga", 0.3333, 0.6667, 0.4905], ["Ga", 0.3333, 0.1667, 0.4905], ["Ga", 0.5, 0.5, 0.4905], ["Ga", 0.6667, 0.8333, 0.4905], ["Ga", 0.5, 0.0, 0.4905], ["Ga", 0.6667, 0.3333, 0.4905], ["Ga", 0.8333, 0.6667, 0.4905], ["Ga", 0.8333, 0.1667, 0.4905], ["N", 0.1667, 0.6667, 0.4767], ["N", 0.3333, 1.0, 0.4767], ["N", 0.1667, 0.1667, 0.4767], ["N", 0.3333, 0.5, 0.4767], ["N", 0.5, 0.8333, 0.4767], ["N", 0.5, 0.3333, 0.4767], ["N", 0.6667, 0.6667, 0.4767], ["N", 0.8333, 1.0, 0.4767], ["N", 0.6667, 0.1667, 0.4767], ["N", 0.8333, 0.5, 0.4767], ["N", 0.0, 0.8333, 0.4767], ["N", 1.0, 0.3333, 0.4767], ["Ga", 0.1667, 0.6667, 0.4348], ["Ga", 0.3333, 1.0, 0.4348], ["Ga", 0.1667, 0.1667, 0.4348], ["Ga", 0.3333, 0.5, 0.4348], ["Ga", 0.5, 0.8333, 0.4348], ["Ga", 0.5, 0.3333, 0.4348], ["Ga", 0.6667, 0.6667, 0.4348], ["Ga", 0.8333, 1.0, 0.4348], ["Ga", 0.6667, 0.1667, 0.4348], ["Ga", 0.8333, 0.5, 0.4348], ["Ga", 0.0, 0.8333, 0.4348], ["Ga", 1.0, 0.3333, 0.4348], ["N", 0.0, 0.5, 0.421], ["N", 0.1667, 0.8333, 0.421], ["N", 0.0, 0.0, 0.421], ["N", 0.1667, 0.3333, 0.421], ["N", 0.3333, 0.6667, 0.421], ["N", 0.3333, 0.1667, 0.421], ["N", 0.5, 0.5, 0.421], ["N", 0.6667, 0.8333, 0.421], ["N", 0.5, 0.0, 0.421], ["N", 0.6667, 0.3333, 0.421], ["N", 0.8333, 0.6667, 0.421], ["N", 0.8333, 0.1667, 0.421], ["Ga", 0.0, 0.5, 0.379], ["Ga", 0.1667, 0.8333, 0.379], ["Ga", 0.0, 0.0, 0.379], ["Ga", 0.1667, 0.3333, 0.379], ["Ga", 0.3333, 0.6667, 0.379], ["Ga", 0.3333, 0.1667, 0.379], ["Ga", 0.5, 0.5, 0.379], ["Ga", 0.6667, 0.8333, 0.379], ["Ga", 0.5, 0.0, 0.379], ["Ga", 0.6667, 0.3333, 0.379], ["Ga", 0.8333, 0.6667, 0.379], ["Ga", 0.8333, 0.1667, 0.379], ["N", 0.1667, 0.6667, 0.3653], ["N", 0.3333, 1.0, 0.3653], ["N", 0.1667, 0.1667, 0.3653], ["N", 0.3333, 0.5, 0.3653], ["N", 0.5, 0.8333, 0.3653], ["N", 0.5, 0.3333, 0.3653], ["N", 0.6667, 0.6667, 0.3653], ["N", 0.8333, 1.0, 0.3653], ["N", 0.6667, 0.1667, 0.3653], ["N", 0.8333, 0.5, 0.3653], ["N", 0.0, 0.8333, 0.3653], ["N", 1.0, 0.3333, 0.3653], ["H", 0.3333, 1.0, 0.3434], ["H", 0.1667, 0.1667, 0.3434], ["H", 0.3333, 0.5, 0.3434], ["H", 0.5, 0.8333, 0.3434], ["H", 0.6667, 0.6667, 0.3434], ["H", 0.6667, 0.1667, 0.3434], ["H", 0.8333, 0.5, 0.3434], ["H", 0.0, 0.8333, 0.3434], ["H", 1.0, 0.3333, 0.3434], ["Ga", 0.0058, 0.5061, 0.0025], ["Ga", 0.1762, 0.8402, 0.0005], ["Ga", 0.0075, 0.0029, 0.0027], ["Ga", 0.1769, 0.3372, 0.9961], ["Ga", 0.3306, 0.6644, 0.9968], ["Ga", 0.345, 0.1787, 0.999], ["Ga", 0.5041, 0.5064, 0.0021], ["Ga", 0.6717, 0.8353, 0.0028], ["Ga", 0.4965, 0.0008, 0.9951], ["Ga", 0.6748, 0.3366, 0.003], ["Ga", 0.84, 0.6682, 0.0024], ["Ga", 0.8357, 0.1632, 0.9995], ["N", 0.1728, 0.6724, 0.0151], ["N", 0.3413, 0.0101, 0.0131], ["N", 0.1746, 0.1708, 0.0132], ["N", 0.3354, 0.5036, 0.0137], ["N", 0.5012, 0.8363, 0.0104], ["N", 0.5086, 0.3412, 0.0149], ["N", 0.672, 0.6705, 0.0152], ["N", 0.8384, 0.0018, 0.0154], ["N", 0.6671, 0.161, 0.0124], ["N", 0.8376, 0.5015, 0.0162], ["N", 0.0069, 0.8358, 0.0141], ["N", 0.0046, 0.3327, 0.0111], ["Ga", 0.1682, 0.6678, 0.056], ["Ga", 0.3351, 0.002, 0.055], ["Ga", 0.169, 0.1685, 0.0552], ["Ga", 0.3326, 0.5007, 0.0551], ["Ga", 0.4984, 0.8336, 0.0543], ["Ga", 0.5006, 0.3341, 0.0562], ["Ga", 0.667, 0.6666, 0.0566], ["Ga", 0.834, 0.0005, 0.0566], ["Ga", 0.6659, 0.1642, 0.055], ["Ga", 0.8339, 0.5, 0.057], ["Ga", 0.0015, 0.8335, 0.056], ["Ga", 0.0013, 0.3328, 0.0546], ["N", 0.0, 0.5, 0.0694], ["N", 0.1667, 0.8333, 0.0694], ["N", 0.0, 0.0, 0.0694], ["N", 0.1667, 0.3333, 0.0694], ["N", 0.3333, 0.6667, 0.0694], ["N", 0.3333, 0.1667, 0.0694], ["N", 0.5, 0.5, 0.0694], ["N", 0.6667, 0.8333, 0.0694], ["N", 0.5, 0.0, 0.0694], ["N", 0.6667, 0.3333, 0.0694], ["N", 0.8333, 0.6667, 0.0694], ["N", 0.8333, 0.1667, 0.0694], ["Ga", 0.0, 0.5, 0.1114], ["Ga", 0.1667, 0.8333, 0.1114], ["Ga", 0.0, 0.0, 0.1114], ["Ga", 0.1667, 0.3333, 0.1114], ["Ga", 0.3333, 0.6667, 0.1114], ["Ga", 0.3333, 0.1667, 0.1114], ["Ga", 0.5, 0.5, 0.1114], ["Ga", 0.6667, 0.8333, 0.1114], ["Ga", 0.5, 0.0, 0.1114], ["Ga", 0.6667, 0.3333, 0.1114], ["Ga", 0.8333, 0.6667, 0.1114], ["Ga", 0.8333, 0.1667, 0.1114], ["N", 0.1667, 0.6667, 0.1252], ["N", 0.3333, 1.0, 0.1252], ["N", 0.1667, 0.1667, 0.1252], ["N", 0.3333, 0.5, 0.1252], ["N", 0.5, 0.8333, 0.1252], ["N", 0.5, 0.3333, 0.1252], ["N", 0.6667, 0.6667, 0.1252], ["N", 0.8333, 1.0, 0.1252], ["N", 0.6667, 0.1667, 0.1252], ["N", 0.8333, 0.5, 0.1252], ["N", 0.0, 0.8333, 0.1252], ["N", 1.0, 0.3333, 0.1252], ["Ga", 0.1667, 0.6667, 0.1671], ["Ga", 0.3333, 1.0, 0.1671], ["Ga", 0.1667, 0.1667, 0.1671], ["Ga", 0.3333, 0.5, 0.1671], ["Ga", 0.5, 0.8333, 0.1671], ["Ga", 0.5, 0.3333, 0.1671], ["Ga", 0.6667, 0.6667, 0.1671], ["Ga", 0.8333, 1.0, 0.1671], ["Ga", 0.6667, 0.1667, 0.1671], ["Ga", 0.8333, 0.5, 0.1671], ["Ga", 0.0, 0.8333, 0.1671], ["Ga", 1.0, 0.3333, 0.1671], ["N", 0.0, 0.5, 0.1809], ["N", 0.1667, 0.8333, 0.1809], ["N", 0.0, 0.0, 0.1809], ["N", 0.1667, 0.3333, 0.1809], ["N", 0.3333, 0.6667, 0.1809], ["N", 0.3333, 0.1667, 0.1809], ["N", 0.5, 0.5, 0.1809], ["N", 0.6667, 0.8333, 0.1809], ["N", 0.5, 0.0, 0.1809], ["N", 0.6667, 0.3333, 0.1809], ["N", 0.8333, 0.6667, 0.1809], ["N", 0.8333, 0.1667, 0.1809], ["Ga", 0.0, 0.5, 0.2229], ["Ga", 0.1667, 0.8333, 0.2229], ["Ga", 0.0, 0.0, 0.2229], ["Ga", 0.1667, 0.3333, 0.2229], ["Ga", 0.3333, 0.6667, 0.2229], ["Ga", 0.3333, 0.1667, 0.2229], ["Ga", 0.5, 0.5, 0.2229], ["Ga", 0.6667, 0.8333, 0.2229], ["Ga", 0.5, 0.0, 0.2229], ["Ga", 0.6667, 0.3333, 0.2229], ["Ga", 0.8333, 0.6667, 0.2229], ["Ga", 0.8333, 0.1667, 0.2229], ["N", 0.1667, 0.6667, 0.2366], ["N", 0.3333, 1.0, 0.2366], ["N", 0.1667, 0.1667, 0.2366], ["N", 0.3333, 0.5, 0.2366], ["N", 0.5, 0.8333, 0.2366], ["N", 0.5, 0.3333, 0.2366], ["N", 0.6667, 0.6667, 0.2366], ["N", 0.8333, 1.0, 0.2366], ["N", 0.6667, 0.1667, 0.2366], ["N", 0.8333, 0.5, 0.2366], ["N", 0.0, 0.8333, 0.2366], ["N", 1.0, 0.3333, 0.2366], ["H", 0.3333, 1.0, 0.2585], ["H", 0.1667, 0.1667, 0.2585], ["H", 0.3333, 0.5, 0.2585], ["H", 0.5, 0.8333, 0.2585], ["H", 0.6667, 0.6667, 0.2585], ["H", 0.6667, 0.1667, 0.2585], ["H", 0.8333, 0.5, 0.2585], ["H", 0.0, 0.8333, 0.2585], ["H", 1.0, 0.3333, 0.2585], ["O", 0.9792, 0.1983, 0.8489], ["O", 0.2889, 0.6513, 0.9592], ["O", 0.905, 0.8277, 0.7952], ["O", 0.2048, 0.8467, 0.9617], ["O", 0.7968, 0.2693, 0.7418], ["O", 0.8933, 0.8621, 0.631], ["O", 0.1123, 0.4213, 0.8867], ["Al", 0.0552, 0.724, 0.6647], ["Al", 0.975, 0.4495, 0.886], ["O", 0.7967, 0.4958, 0.729], ["Al", 0.3766, 0.3681, 0.9447], ["O", 0.9955, 0.5498, 0.965], ["Al", 0.6732, 0.6391, 0.9455], ["O", 0.7188, 0.0632, 0.8485], ["O", 0.4034, 0.3218, 0.687], ["O", 0.1323, 0.2018, 0.6889], ["Al", 0.7848, 0.465, 0.8452], ["O", 0.7163, 0.3722, 0.7762], ["O", 0.1541, 0.9903, 0.7802], ["P", 0.7223, 0.3549, 0.7427], ["Al", 0.095, 0.6526, 0.8311], ["Al", 0.5161, 0.0635, 0.7141], ["Al", 0.5171, 0.3427, 0.6571], ["Al", 0.975, 0.3045, 0.6538], ["O", 0.0522, 0.9856, 0.7194], ["O", 0.0261, 0.7601, 0.7589], ["O", 0.9151, 0.7843, 0.9005], ["P", 0.3011, 0.3851, 0.8109], ["O", 0.0482, 0.4512, 0.7714], ["O", 0.8942, 0.9943, 0.6813], ["O", 0.9449, 0.4286, 0.6365], ["O", 0.7851, 0.7352, 0.7298], ["O", 0.3831, 0.7476, 0.6961], ["O", 0.1452, 0.6355, 0.6745], ["Al", 0.5847, 0.3807, 0.8052], ["P", 0.2394, 0.0865, 0.8826], ["Al", 0.831, 0.4937, 0.946], ["P", 0.3882, 0.8642, 0.8653], ["Al", 0.9737, 0.8083, 0.7277], ["O", 0.5103, 0.5292, 0.9621], ["O", 0.4475, 0.3915, 0.9085], ["O", 0.8169, 0.6424, 0.9636], ["O", 0.2781, 0.6503, 0.7549], ["O", 0.4347, 0.9784, 0.8419], ["O", 0.209, 0.233, 0.8029], ["Al", 0.8893, 0.3851, 0.7911], ["Al", 0.2874, 0.1605, 0.7807], ["O", 0.6639, 0.4602, 0.8746], ["Al", 0.422, 0.7721, 0.7337], ["O", 0.7021, 0.33, 0.9637], ["O", 0.6705, 0.7187, 0.9126], ["O", 0.6695, 0.0863, 0.6936], ["O", 0.4553, 0.4332, 0.8093], ["Al", 0.151, 0.6713, 0.9477], ["P", 0.6346, 0.6529, 0.7427], ["Al", 0.2735, 0.3503, 0.668], ["O", 0.0974, 0.7912, 0.8122], ["O", 0.259, 0.4124, 0.8399], ["O", 0.2195, 0.3309, 0.9591], ["O", 0.3857, 0.0409, 0.6916], ["O", 0.683, 0.498, 0.9268], ["O", 0.4114, 0.2378, 0.9607], ["O", 0.6561, 0.7931, 0.8177], ["O", 0.134, 0.3176, 0.6409], ["P", 0.2002, 0.5543, 0.7799], ["O", 0.983, 0.9962, 0.9628], ["Al", 0.7883, 0.8446, 0.6606], ["O", 0.8206, 0.155, 0.6394], ["O", 0.1546, 0.7534, 0.9147], ["O", 0.1704, 0.1776, 0.8837], ["P", 0.2864, 0.6389, 0.674], ["O", 0.9595, 0.7173, 0.6958], ["Al", 0.8078, 0.4481, 0.6519], ["O", 0.8197, 0.0965, 0.9599], ["P", 0.5895, 0.399, 0.9023], ["P", 0.8049, 0.827, 0.8984], ["Al", 0.6604, 0.0309, 0.6567], ["O", 0.5735, 0.2564, 0.729], ["O", 0.9074, 0.6303, 0.6414], ["O", 0.9767, 0.6042, 0.8652], ["O", 0.853, 0.9677, 0.918], ["O", 0.2339, 0.7527, 0.8588], ["O", 0.1882, 0.8674, 0.6437], ["Al", 0.0599, 0.7674, 0.8859], ["P", 0.8464, 0.9786, 0.9513], ["O", 0.3476, 0.6798, 0.6434], ["P", 0.0094, 0.0804, 0.7037], ["O", 0.7071, 0.6841, 0.675], ["O", 0.5036, 0.0092, 0.6407], ["O", 0.2801, 0.4712, 0.7856], ["O", 0.4816, 0.9444, 0.7402], ["Al", 0.1384, 0.3053, 0.8673], ["O", 0.9279, 0.328, 0.687], ["O", 0.7821, 0.8682, 0.8694], ["O", 0.3712, 0.1679, 0.6406], ["O", 0.3679, 0.1648, 0.8631], ["O", 0.635, 0.2998, 0.8325], ["O", 0.4023, 0.9238, 0.8956], ["O", 0.8445, 0.232, 0.8096], ["O", 0.4367, 0.1907, 0.8004], ["O", 0.9298, 0.5048, 0.8182], ["Al", 0.755, 0.5945, 0.6986], ["O", 0.8984, 0.4647, 0.9156], ["O", 0.339, 0.2548, 0.7497], ["O", 0.2759, 0.0632, 0.9136], ["O", 0.9373, 0.1306, 0.725], ["O", 0.6495, 0.3343, 0.6342], ["O", 0.8477, 0.3227, 0.8606], ["O", 0.2092, 0.6263, 0.8078], ["Al", 0.7321, 0.703, 0.8058], ["O", 0.7201, 0.8344, 0.9623], ["Al", 0.469, 0.147, 0.8357], ["Al", 0.3544, 0.0141, 0.6559], ["Al", 0.3085, 0.9287, 0.928], ["P", 0.0455, 0.8414, 0.7875], ["O", 0.575, 0.2561, 0.9096], ["Al", 0.5446, 0.2072, 0.9459], ["P", 0.8474, 0.2026, 0.8418], ["O", 0.689, 0.4355, 0.679], ["O", 0.7212, 0.5506, 0.8204], ["O", 0.5563, 0.7299, 0.7386], ["O", 0.2707, 0.4983, 0.6826], ["O", 0.4757, 0.029, 0.9542], ["O", 0.4331, 0.4304, 0.6402], ["O", 0.1419, 0.9393, 0.8704], ["Al", 0.4492, 0.3289, 0.7225], ["Al", 0.8377, 0.2003, 0.7113], ["O", 0.6628, 0.8798, 0.6439], ["Al", 0.6544, 0.8797, 0.8472], ["O", 0.6441, 0.6153, 0.7732], ["O", 0.5717, 0.517, 0.7242], ["O", 0.4866, 0.8048, 0.8627]]}, "structure_after_r2scan": {"lattice_angstrom": [[9.567, 5.524, 0.0], [-9.567, 5.524, 0.0], [0.0, 0.0, 46.615]], "sites_fractional": [["Ga", 0.9919, 0.4938, 0.5996], ["Ga", 0.169, 0.835, 0.6024], ["Ga", 0.9885, 0.9844, 0.6013], ["Ga", 0.1627, 0.3285, 0.6015], ["Ga", 0.3319, 0.6644, 0.6036], ["Ga", 0.3361, 0.1669, 0.6019], ["Ga", 0.4905, 0.4927, 0.6034], ["Ga", 0.6664, 0.8352, 0.6044], ["Ga", 0.5011, 0.9995, 0.6005], ["Ga", 0.6623, 0.3334, 0.5954], ["Ga", 0.8465, 0.6816, 0.6067], ["Ga", 0.83, 0.1636, 0.5993], ["N", 0.1652, 0.6644, 0.5901], ["N", 0.3342, 0.9984, 0.5881], ["N", 0.1618, 0.1583, 0.5902], ["N", 0.3282, 0.4984, 0.5887], ["N", 0.4979, 0.8296, 0.5889], ["N", 0.4927, 0.3324, 0.5858], ["N", 0.6646, 0.6637, 0.5922], ["N", 0.8293, 0.9969, 0.5872], ["N", 0.6648, 0.1642, 0.5863], ["N", 0.832, 0.5049, 0.5868], ["N", 0.0077, 0.8306, 0.5865], ["N", 0.9986, 0.3289, 0.5867], ["Ga", 0.1671, 0.6671, 0.547], ["Ga", 0.333, 0.9997, 0.5462], ["Ga", 0.1657, 0.165, 0.5471], ["Ga", 0.333, 0.5002, 0.5467], ["Ga", 0.5002, 0.8324, 0.5468], ["Ga", 0.498, 0.3336, 0.5451], ["Ga", 0.6672, 0.666, 0.5483], ["Ga", 0.8325, 0.999, 0.5459], ["Ga", 0.6664, 0.1656, 0.545], ["Ga", 0.8342, 0.5027, 0.5459], ["Ga", 0.0005, 0.8318, 0.5458], ["Ga", 0.0001, 0.3327, 0.5455], ["N", 0.0, 0.5, 0.5325], ["N", 0.1667, 0.8333, 0.5325], ["N", 0.0, 0.0, 0.5325], ["N", 0.1667, 0.3333, 0.5325], ["N", 0.3333, 0.6667, 0.5325], ["N", 0.3333, 0.1667, 0.5325], ["N", 0.5, 0.5, 0.5325], ["N", 0.6667, 0.8333, 0.5325], ["N", 0.5, 0.0, 0.5325], ["N", 0.6667, 0.3333, 0.5325], ["N", 0.8333, 0.6667, 0.5325], ["N", 0.8333, 0.1667, 0.5325], ["Ga", 0.0, 0.5, 0.4905], ["Ga", 0.1667, 0.8333, 0.4905], ["Ga", 0.0, 0.0, 0.4905], ["Ga", 0.1667, 0.3333, 0.4905], ["Ga", 0.3333, 0.6667, 0.4905], ["Ga", 0.3333, 0.1667, 0.4905], ["Ga", 0.5, 0.5, 0.4905], ["Ga", 0.6667, 0.8333, 0.4905], ["Ga", 0.5, 0.0, 0.4905], ["Ga", 0.6667, 0.3333, 0.4905], ["Ga", 0.8333, 0.6667, 0.4905], ["Ga", 0.8333, 0.1667, 0.4905], ["N", 0.1667, 0.6667, 0.4767], ["N", 0.3333, 1.0, 0.4767], ["N", 0.1667, 0.1667, 0.4767], ["N", 0.3333, 0.5, 0.4767], ["N", 0.5, 0.8333, 0.4767], ["N", 0.5, 0.3333, 0.4767], ["N", 0.6667, 0.6667, 0.4767], ["N", 0.8333, 1.0, 0.4767], ["N", 0.6667, 0.1667, 0.4767], ["N", 0.8333, 0.5, 0.4767], ["N", 0.0, 0.8333, 0.4767], ["N", 1.0, 0.3333, 0.4767], ["Ga", 0.1667, 0.6667, 0.4348], ["Ga", 0.3333, 1.0, 0.4348], ["Ga", 0.1667, 0.1667, 0.4348], ["Ga", 0.3333, 0.5, 0.4348], ["Ga", 0.5, 0.8333, 0.4348], ["Ga", 0.5, 0.3333, 0.4348], ["Ga", 0.6667, 0.6667, 0.4348], ["Ga", 0.8333, 1.0, 0.4348], ["Ga", 0.6667, 0.1667, 0.4348], ["Ga", 0.8333, 0.5, 0.4348], ["Ga", 0.0, 0.8333, 0.4348], ["Ga", 1.0, 0.3333, 0.4348], ["N", 0.0, 0.5, 0.421], ["N", 0.1667, 0.8333, 0.421], ["N", 0.0, 0.0, 0.421], ["N", 0.1667, 0.3333, 0.421], ["N", 0.3333, 0.6667, 0.421], ["N", 0.3333, 0.1667, 0.421], ["N", 0.5, 0.5, 0.421], ["N", 0.6667, 0.8333, 0.421], ["N", 0.5, 0.0, 0.421], ["N", 0.6667, 0.3333, 0.421], ["N", 0.8333, 0.6667, 0.421], ["N", 0.8333, 0.1667, 0.421], ["Ga", 0.0, 0.5, 0.379], ["Ga", 0.1667, 0.8333, 0.379], ["Ga", 0.0, 0.0, 0.379], ["Ga", 0.1667, 0.3333, 0.379], ["Ga", 0.3333, 0.6667, 0.379], ["Ga", 0.3333, 0.1667, 0.379], ["Ga", 0.5, 0.5, 0.379], ["Ga", 0.6667, 0.8333, 0.379], ["Ga", 0.5, 0.0, 0.379], ["Ga", 0.6667, 0.3333, 0.379], ["Ga", 0.8333, 0.6667, 0.379], ["Ga", 0.8333, 0.1667, 0.379], ["N", 0.1667, 0.6667, 0.3653], ["N", 0.3333, 1.0, 0.3653], ["N", 0.1667, 0.1667, 0.3653], ["N", 0.3333, 0.5, 0.3653], ["N", 0.5, 0.8333, 0.3653], ["N", 0.5, 0.3333, 0.3653], ["N", 0.6667, 0.6667, 0.3653], ["N", 0.8333, 1.0, 0.3653], ["N", 0.6667, 0.1667, 0.3653], ["N", 0.8333, 0.5, 0.3653], ["N", 0.0, 0.8333, 0.3653], ["N", 1.0, 0.3333, 0.3653], ["H", 0.3333, 1.0, 0.3434], ["H", 0.1667, 0.1667, 0.3434], ["H", 0.3333, 0.5, 0.3434], ["H", 0.5, 0.8333, 0.3434], ["H", 0.6667, 0.6667, 0.3434], ["H", 0.6667, 0.1667, 0.3434], ["H", 0.8333, 0.5, 0.3434], ["H", 0.0, 0.8333, 0.3434], ["H", 1.0, 0.3333, 0.3434], ["Ga", 0.0037, 0.5069, 0.0023], ["Ga", 0.1746, 0.8407, 0.0005], ["Ga", 0.0058, 0.0032, 0.0024], ["Ga", 0.1745, 0.3377, 0.9963], ["Ga", 0.3282, 0.6643, 0.9967], ["Ga", 0.3427, 0.1789, 0.999], ["Ga", 0.5022, 0.5067, 0.0021], ["Ga", 0.6699, 0.8359, 0.0029], ["Ga", 0.495, 0.0021, 0.9951], ["Ga", 0.6729, 0.337, 0.0029], ["Ga", 0.8376, 0.6684, 0.0024], ["Ga", 0.8339, 0.1637, 0.9996], ["N", 0.1709, 0.6727, 0.0151], ["N", 0.3399, 0.0107, 0.0132], ["N", 0.1727, 0.1708, 0.0131], ["N", 0.3337, 0.5041, 0.0138], ["N", 0.4995, 0.8369, 0.0104], ["N", 0.507, 0.3415, 0.0149], ["N", 0.6702, 0.6711, 0.0152], ["N", 0.837, 0.0022, 0.0154], ["N", 0.666, 0.1619, 0.0125], ["N", 0.8358, 0.5019, 0.0162], ["N", 0.0051, 0.8362, 0.014], ["N", 0.0027, 0.3335, 0.0111], ["Ga", 0.168, 0.6678, 0.0559], ["Ga", 0.3349, 0.0021, 0.055], ["Ga", 0.1687, 0.1684, 0.0552], ["Ga", 0.3324, 0.5008, 0.0552], ["Ga", 0.498, 0.8337, 0.0542], ["Ga", 0.5004, 0.3342, 0.0562], ["Ga", 0.6668, 0.6666, 0.0566], ["Ga", 0.8339, 0.0006, 0.0566], ["Ga", 0.6658, 0.1643, 0.055], ["Ga", 0.8337, 0.5002, 0.0569], ["Ga", 0.0013, 0.8336, 0.0559], ["Ga", 0.0011, 0.333, 0.0546], ["N", 0.0, 0.5, 0.0694], ["N", 0.1667, 0.8333, 0.0694], ["N", 0.0, 0.0, 0.0694], ["N", 0.1667, 0.3333, 0.0694], ["N", 0.3333, 0.6667, 0.0694], ["N", 0.3333, 0.1667, 0.0694], ["N", 0.5, 0.5, 0.0694], ["N", 0.6667, 0.8333, 0.0694], ["N", 0.5, 0.0, 0.0694], ["N", 0.6667, 0.3333, 0.0694], ["N", 0.8333, 0.6667, 0.0694], ["N", 0.8333, 0.1667, 0.0694], ["Ga", 0.0, 0.5, 0.1114], ["Ga", 0.1667, 0.8333, 0.1114], ["Ga", 0.0, 0.0, 0.1114], ["Ga", 0.1667, 0.3333, 0.1114], ["Ga", 0.3333, 0.6667, 0.1114], ["Ga", 0.3333, 0.1667, 0.1114], ["Ga", 0.5, 0.5, 0.1114], ["Ga", 0.6667, 0.8333, 0.1114], ["Ga", 0.5, 0.0, 0.1114], ["Ga", 0.6667, 0.3333, 0.1114], ["Ga", 0.8333, 0.6667, 0.1114], ["Ga", 0.8333, 0.1667, 0.1114], ["N", 0.1667, 0.6667, 0.1252], ["N", 0.3333, 1.0, 0.1252], ["N", 0.1667, 0.1667, 0.1252], ["N", 0.3333, 0.5, 0.1252], ["N", 0.5, 0.8333, 0.1252], ["N", 0.5, 0.3333, 0.1252], ["N", 0.6667, 0.6667, 0.1252], ["N", 0.8333, 1.0, 0.1252], ["N", 0.6667, 0.1667, 0.1252], ["N", 0.8333, 0.5, 0.1252], ["N", 0.0, 0.8333, 0.1252], ["N", 1.0, 0.3333, 0.1252], ["Ga", 0.1667, 0.6667, 0.1671], ["Ga", 0.3333, 1.0, 0.1671], ["Ga", 0.1667, 0.1667, 0.1671], ["Ga", 0.3333, 0.5, 0.1671], ["Ga", 0.5, 0.8333, 0.1671], ["Ga", 0.5, 0.3333, 0.1671], ["Ga", 0.6667, 0.6667, 0.1671], ["Ga", 0.8333, 1.0, 0.1671], ["Ga", 0.6667, 0.1667, 0.1671], ["Ga", 0.8333, 0.5, 0.1671], ["Ga", 0.0, 0.8333, 0.1671], ["Ga", 1.0, 0.3333, 0.1671], ["N", 0.0, 0.5, 0.1809], ["N", 0.1667, 0.8333, 0.1809], ["N", 0.0, 0.0, 0.1809], ["N", 0.1667, 0.3333, 0.1809], ["N", 0.3333, 0.6667, 0.1809], ["N", 0.3333, 0.1667, 0.1809], ["N", 0.5, 0.5, 0.1809], ["N", 0.6667, 0.8333, 0.1809], ["N", 0.5, 0.0, 0.1809], ["N", 0.6667, 0.3333, 0.1809], ["N", 0.8333, 0.6667, 0.1809], ["N", 0.8333, 0.1667, 0.1809], ["Ga", 0.0, 0.5, 0.2229], ["Ga", 0.1667, 0.8333, 0.2229], ["Ga", 0.0, 0.0, 0.2229], ["Ga", 0.1667, 0.3333, 0.2229], ["Ga", 0.3333, 0.6667, 0.2229], ["Ga", 0.3333, 0.1667, 0.2229], ["Ga", 0.5, 0.5, 0.2229], ["Ga", 0.6667, 0.8333, 0.2229], ["Ga", 0.5, 0.0, 0.2229], ["Ga", 0.6667, 0.3333, 0.2229], ["Ga", 0.8333, 0.6667, 0.2229], ["Ga", 0.8333, 0.1667, 0.2229], ["N", 0.1667, 0.6667, 0.2366], ["N", 0.3333, 1.0, 0.2366], ["N", 0.1667, 0.1667, 0.2366], ["N", 0.3333, 0.5, 0.2366], ["N", 0.5, 0.8333, 0.2366], ["N", 0.5, 0.3333, 0.2366], ["N", 0.6667, 0.6667, 0.2366], ["N", 0.8333, 1.0, 0.2366], ["N", 0.6667, 0.1667, 0.2366], ["N", 0.8333, 0.5, 0.2366], ["N", 0.0, 0.8333, 0.2366], ["N", 1.0, 0.3333, 0.2366], ["H", 0.3333, 1.0, 0.2585], ["H", 0.1667, 0.1667, 0.2585], ["H", 0.3333, 0.5, 0.2585], ["H", 0.5, 0.8333, 0.2585], ["H", 0.6667, 0.6667, 0.2585], ["H", 0.6667, 0.1667, 0.2585], ["H", 0.8333, 0.5, 0.2585], ["H", 0.0, 0.8333, 0.2585], ["H", 1.0, 0.3333, 0.2585], ["O", 0.9732, 0.1974, 0.8502], ["O", 0.2835, 0.6497, 0.9593], ["O", 0.8952, 0.8279, 0.7946], ["O", 0.203, 0.8471, 0.9618], ["O", 0.7944, 0.2652, 0.7422], ["O", 0.8922, 0.8589, 0.6311], ["O", 0.1061, 0.4231, 0.8875], ["Al", 0.0558, 0.7226, 0.6654], ["Al", 0.9692, 0.451, 0.8863], ["O", 0.7953, 0.4919, 0.7295], ["Al", 0.3709, 0.3687, 0.9447], ["O", 0.9908, 0.5509, 0.965], ["Al", 0.6674, 0.6407, 0.9455], ["O", 0.7127, 0.0628, 0.849], ["O", 0.4027, 0.3193, 0.6873], ["O", 0.1312, 0.1969, 0.6889], ["Al", 0.7794, 0.466, 0.8457], ["O", 0.7145, 0.3699, 0.7766], ["O", 0.1465, 0.9927, 0.7814], ["P", 0.7206, 0.3513, 0.7434], ["Al", 0.0888, 0.6553, 0.8315], ["Al", 0.5157, 0.0606, 0.7149], ["Al", 0.5166, 0.3409, 0.6575], ["Al", 0.9736, 0.3011, 0.6542], ["O", 0.0504, 0.981, 0.7195], ["O", 0.024, 0.7613, 0.7601], ["O", 0.9053, 0.7831, 0.9007], ["P", 0.2965, 0.3884, 0.8121], ["O", 0.0448, 0.4517, 0.7722], ["O", 0.8931, 0.9901, 0.6814], ["O", 0.9433, 0.4247, 0.6367], ["O", 0.7825, 0.7298, 0.7301], ["O", 0.3839, 0.7447, 0.696], ["O", 0.1452, 0.6333, 0.6748], ["Al", 0.5781, 0.382, 0.8065], ["P", 0.2329, 0.088, 0.8834], ["Al", 0.8256, 0.4954, 0.9459], ["P", 0.3809, 0.8646, 0.8655], ["Al", 0.9712, 0.8043, 0.7284], ["O", 0.5054, 0.5296, 0.9622], ["O", 0.4413, 0.3929, 0.9086], ["O", 0.8107, 0.6424, 0.9637], ["O", 0.2739, 0.6492, 0.7548], ["O", 0.4269, 0.9794, 0.8424], ["O", 0.2046, 0.2375, 0.8033], ["Al", 0.8866, 0.3856, 0.7921], ["Al", 0.2814, 0.1627, 0.7814], ["O", 0.6559, 0.461, 0.8746], ["Al", 0.4198, 0.7684, 0.7339], ["O", 0.6973, 0.3316, 0.9636], ["O", 0.6613, 0.7194, 0.9129], ["O", 0.6686, 0.0822, 0.6942], ["O", 0.4508, 0.4368, 0.8111], ["Al", 0.1467, 0.6715, 0.9476], ["P", 0.6311, 0.6481, 0.743], ["Al", 0.2726, 0.3472, 0.6683], ["O", 0.0855, 0.7935, 0.8137], ["O", 0.2515, 0.4139, 0.841], ["O", 0.2137, 0.3307, 0.9592], ["O", 0.3883, 0.0413, 0.6919], ["O", 0.6783, 0.5009, 0.9265], ["O", 0.4072, 0.2395, 0.9608], ["O", 0.6467, 0.7908, 0.8177], ["O", 0.1324, 0.3141, 0.6411], ["P", 0.1968, 0.5577, 0.7803], ["O", 0.9794, 0.9956, 0.9625], ["Al", 0.7874, 0.8392, 0.661], ["O", 0.8188, 0.1518, 0.6397], ["O", 0.1466, 0.7535, 0.9149], ["O", 0.1653, 0.1802, 0.8849], ["P", 0.286, 0.6356, 0.6742], ["O", 0.9595, 0.7134, 0.6965], ["Al", 0.8082, 0.4472, 0.6523], ["O", 0.8169, 0.097, 0.9601], ["P", 0.5834, 0.4008, 0.9024], ["P", 0.7957, 0.8264, 0.8985], ["Al", 0.6602, 0.0265, 0.6574], ["O", 0.5715, 0.2528, 0.7296], ["O", 0.9095, 0.629, 0.6417], ["O", 0.9687, 0.6048, 0.8658], ["O", 0.8458, 0.9679, 0.918], ["O", 0.2263, 0.7535, 0.8592], ["O", 0.1887, 0.8661, 0.6442], ["Al", 0.0512, 0.7678, 0.8864], ["P", 0.8428, 0.979, 0.9514], ["O", 0.3455, 0.675, 0.6435], ["P", 0.008, 0.0761, 0.7037], ["O", 0.7069, 0.679, 0.6754], ["O", 0.5047, 0.0069, 0.641], ["O", 0.2779, 0.4771, 0.7871], ["O", 0.4792, 0.9403, 0.7406], ["Al", 0.1322, 0.3066, 0.8684], ["O", 0.9259, 0.3235, 0.6874], ["O", 0.7732, 0.8666, 0.8694], ["O", 0.3732, 0.1656, 0.6408], ["O", 0.3605, 0.1652, 0.8636], ["O", 0.6298, 0.3002, 0.8332], ["O", 0.3953, 0.9234, 0.896], ["O", 0.8415, 0.2325, 0.8105], ["O", 0.4305, 0.1942, 0.8013], ["O", 0.9259, 0.505, 0.8191], ["Al", 0.7535, 0.5895, 0.6994], ["O", 0.8919, 0.4661, 0.9157], ["O", 0.3356, 0.2532, 0.75], ["O", 0.271, 0.0649, 0.9143], ["O", 0.9366, 0.1266, 0.7251], ["O", 0.6502, 0.3402, 0.6339], ["O", 0.8412, 0.3224, 0.8614], ["O", 0.2047, 0.6348, 0.8075], ["Al", 0.7242, 0.7018, 0.806], ["O", 0.717, 0.8346, 0.9625], ["Al", 0.4627, 0.1485, 0.8363], ["Al", 0.3557, 0.0122, 0.6564], ["Al", 0.3022, 0.929, 0.928], ["P", 0.0376, 0.8433, 0.7883], ["O", 0.5694, 0.2581, 0.9097], ["Al", 0.5397, 0.2084, 0.9458], ["P", 0.8421, 0.2024, 0.8427], ["O", 0.6889, 0.4312, 0.6796], ["O", 0.717, 0.5514, 0.8208], ["O", 0.5537, 0.7256, 0.7384], ["O", 0.2687, 0.4945, 0.6829], ["O", 0.4724, 0.0312, 0.9545], ["O", 0.4314, 0.4268, 0.6403], ["O", 0.1334, 0.9408, 0.8715], ["Al", 0.4468, 0.3242, 0.7229], ["Al", 0.8367, 0.1969, 0.7119], ["O", 0.6623, 0.8757, 0.6444], ["Al", 0.6462, 0.8789, 0.8471], ["O", 0.6381, 0.6104, 0.7735], ["O", 0.5696, 0.5122, 0.7245], ["O", 0.4787, 0.8047, 0.8627]]}, "definitions": "The barrier for holes is the channel's valence edge less the insulator's, and that for electrons is the insulator's conduction edge less the channel's. By our own rule, the glass's valence edge passes over one filled level for every 20 anions, which in oxides usually puts it 0.2 to 0.7 eV under the highest, and with nitrogen can put it further. Its conduction edge passes over up to as many empty levels that are spread over fewer than ten atoms.", "notes_on_the_results": {"known_limit": "Against 12 measured cases on GaN and SiC, ten of this method's conduction edges were within about 0.8 eV, as often high as low. MgO's was about 3 eV too low, and that of an oxide of Al and Ti 1.5 eV too high. So a change in the barrier for electrons between insulators was no better than predicting none. "}, "run_times": ["r²SCAN and HSE06 on the channel's crystal (4 atoms): 11 s on 16 vCPUs (Intel Xeon).", "melt, quench and vibrations of the glass with PET-MAD, 6 runs (112 atoms): 2,508 to 2,716 s each on 4 vCPUs (AMD EPYC).", "r²SCAN relaxation of the glass in the DFT code, 6 runs (112 atoms): 93 to 296 s each on 16 vCPUs (AMD EPYC, Intel Xeon).", "levels of the glass in the DFT code, once with HSE06 and twice with dielectric-dependent PBE0, 6 runs (112 atoms): 156 to 320 s each on 16 vCPUs (AMD EPYC).", "melt and quench of the insulator on the channel with PET-MAD, 10 runs (300 atoms): 800 to 1,832 s each on 16 vCPUs (AMD EPYC, Intel Xeon).", "r²SCAN relaxation of the stack in the DFT code, 10 runs (390 atoms): 252 to 470 s each on 16 vCPUs (AMD EPYC, Intel Xeon)."]}